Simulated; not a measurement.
{"formula": "Cu3S2Cl2", "space_group": "P2/m", "property": "altermagnetism and spin splitting", "method": {"name": "r²SCAN", "program": "dft", "known_error": "Its classing of a given order agreed with a second analysis for all 137 antiferromagnets in our tests, so it is as sure as the calculated order and structure."}, "notes": ["These values belong to the calculated collinear order, which may well not be the real one, and another order would have others.", "The remaining notes are on the crystal's structure and ground state.", "r²SCAN binds monovalent Cu in halides too weakly against divalent Cu and the metal, by 0.3 to 0.5 eV for each Cu atom in our tests against measurement. So it makes the real CuCl, CuBr and CuI unstable, and halides with less Cu too stable."], "caution": "The crystal's structure or ground state is in some doubt; see the notes after the results.", "values": {"is_altermagnet": false, "largest_spin_moment_within_a_sphere_μB": 0.15}, "structure": {"cell": {"a": 5.724, "b": 3.704, "c": 6.303, "beta": 108.08}, "sites": [["Cu", "1a", 0, 0, 0], ["Cu", "2n", 0.3603, 0.5, 0.6812], ["S", "2m", 0.3347, 0, 0.868], ["Cl", "2n", 0.2011, 0.5, 0.2993]], "relaxed_in": "r²SCAN", "starting_structure": "a calculated one from the Alexandria database"}, "ground_state": {"method": "r²SCAN", "program": "dft", "energy_above_hull_meV_per_atom": 29, "magnetic_order": "antiferromagnetic", "kind_of_order_is_decided_in_this_method": false}, "notes_on_the_results": {"notes": ["In the calculated order, spins are opposed in all of the Cu1–Cu1 pairs at 3.70 Å. An element's sites are numbered as they come in the structure. The real crystal's pattern can be another.", "It isn't an altermagnet, since a translation takes one spin's atoms to the other's, which makes the two spins' bands the same at every k-point. None of the orders that were searched is one.", "The remaining notes are on the crystal's structure and ground state.", "The magnetic order is undecided, since the lowest states are too close to rank with confidence. Only some starts reach its moments, and DFT often gives such a metal moments that the real one lacks, so this one's may not be real."]}}